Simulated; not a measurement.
{"material": "amorphous As₂₄Se₅₃Te₂₃", "family": "selector and phase-change alloys", "design": {"base": "Se", "second": "As", "second_percent": 24, "third": "Te", "third_percent": 23, "fourth": null, "fourth_percent": 0}, "nominal_atomic_percent": {"As": 24.0, "Se": 53.0, "Te": 23.0}, "method": "One cell of this glass, which learned potentials quenched from the melt and DFT then relaxed. One cell's values scatter about the glass's. The melts were cooled under a load, which was chosen to bring six trial glasses near their measured densities. So fast a quench leaves more disorder than a real glass has, and the composition may really crystallise or unmix. VASP then calculated the cells in r²SCAN+rVV10 at one k-point, without spin. A cell counts as relaxed if no force is over 0.15 eV/Å. A learned potential proposes how the ions follow a strain or a field, and directions in which it slides are pinned. That can leave one cell's modulus a fifth too high. The moduli are Voigt's averages, an upper bound. Neighbours are counted within 0.4 Å of the sum of their covalent radii but not across four-membered rings, and their means are over the atoms. The mean bond length averages each kind of bond's median. The formation energy is from the elements' crystals and molecules, whose runs had their own cutoff and k-meshes, with no correction. The electrons' responses are plain r²SCAN's. The spectrum is of independent electrons on a finer mesh, with the empty bands raised by HSE06's shift. Tauc's line is fitted where α is 100,000 to 400,000 per cm. The index is at 1550 nm, from that spectrum alone. The index leaves out the defects' absorption, below the Tauc gap or under 0.25 eV in r²SCAN. A nearly gapless cell's index can be a fifth from the others'.", "check_against_measurements": {"summary": "Against measurements on chalcogenide films and glasses, this method's mean error, and its root-mean-square error in a change, were: density 3% low and 4% (32 cases, and 1 with no value); Young's modulus 14% low and 20% (32 cases); index 7% high and 11% (18 cases); dielectric constant κ 4% high and 24% (8 cases, and 2 with no value); Tauc gap 22% low and 29% (27 cases). Over amorphous materials of all sorts, they were 1% high and 2% for 50 bond lengths, and 1% high and 13% for 53 coordination numbers. Between like materials the Tauc gap did no better than predicting no change. There were too few cases to judge dielectric constant κ. No formation energy or thermal conductivity was compared.", "properties": {"density": {"bar": "met", "least_change_taken_as_resolved": "10%"}, "Young's modulus": {"bar": "missed, with an error in a change of 20%, against a bar of 13% and 44% for predicting no change", "least_change_taken_as_resolved": "22%"}, "refractive index": {"bar": "missed, with an error in a change of 11%, against a bar of 3.5% and 22% for predicting no change", "least_change_taken_as_resolved": "13%"}, "mean bond length": {"bar": "missed, with an error in a change of 2.7% among films, against a bar of 2% and 22% for predicting no change", "least_change_taken_as_resolved": "4%"}, "mean coordination number": {"bar": "missed, with an error in a change of 13% (15% among films), against a bar of 10% and 69% for predicting no change", "least_change_taken_as_resolved": "17%"}}, "failed": {"Tauc gap, between like materials": "an error in a change of 29%, against a bar of 9% and 24% for predicting no change"}}, "atoms_in_the_cell": {"As": 24, "Se": 53, "Te": 23}, "density_g_per_cm3": 4.842, "mean_coordination": 2.3, "mean_bond_length_angstrom": 2.505, "formation_energy_ev_per_atom": 0.029, "refractive_index": 3.433, "tauc_gap_ev": 1.064, "hse06_gap_between_levels_at_gamma_ev": 0.342, "failures": ["It gave no response to a field. Its gap in r²SCAN is under 0.25 eV, which is too narrow for a finite field.", "It gave no elastic constants. They came out unstable, which this method's noise can cause."], "structure_from_the_learned_potential": {"cubic_cell_side_angstrom": 14.422, "positions_angstrom": {"As": [[6.25, 12.559, 12.654], [2.362, 4.819, 4.34], [14.095, 7.157, 6.079], [6.9, 8.344, 13.675], [1.71, 0.71, 7.998], [7.766, 13.996, 0.777], [14.142, 9.863, 3.87], [3.436, 13.121, 5.554], [9.873, 2.251, 2.473], [10.597, 4.874, 11.343], [0.726, 13.752, 1.235], [13.393, 4.928, 8.816], [7.807, 5.507, 4.419], [9.896, 5.878, 1.558], [9.561, 3.969, 8.2], [1.515, 11.976, 8.655], [5.573, 8.862, 6.367], [5.733, 5.749, 7.395], [4.92, 12.518, 2.328], [5.576, 0.628, 10.302], [11.504, 9.612, 11.188], [13.324, 4.127, 3.4], [0.15, 6.953, 1.565], [14.405, 11.455, 0.557]], "Se": [[5.602, 9.027, 2.744], [6.161, 6.297, 12.615], [8.089, 9.348, 11.816], [3.829, 14.305, 3.506], [10.803, 2.858, 9.961], [7.154, 11.903, 6.228], [4.605, 10.58, 7.813], [4.828, 9.623, 13.434], [6.928, 3.018, 12.875], [7.591, 6.298, 2.141], [13.123, 5.049, 1.174], [1.066, 3.041, 3.243], [9.798, 3.651, 0.498], [4.707, 5.112, 9.514], [2.312, 1.227, 10.365], [8.625, 10.062, 5.926], [12.845, 9.074, 6.865], [4.269, 0.193, 7.169], [11.496, 11.558, 12.617], [1.028, 13.66, 5.41], [2.344, 13.712, 13.837], [10.072, 0.13, 1.179], [10.358, 10.371, 9.268], [13.868, 9.457, 10.563], [0.75, 6.469, 8.184], [4.042, 5.254, 2.751], [6.311, 10.73, 11.045], [4.53, 10.716, 3.991], [1.602, 2.996, 7.258], [3.962, 7.08, 6.432], [1.408, 8.637, 5.181], [12.948, 7.864, 3.131], [4.319, 0.265, 0.209], [7.219, 13.083, 2.952], [13.907, 8.01, 13.942], [12.32, 11.5, 1.683], [9.981, 4.728, 4.442], [1.38, 10.359, 2.218], [13.603, 0.957, 8.545], [8.285, 11.963, 13.955], [9.786, 7.03, 13.821], [12.285, 2.008, 2.841], [4.912, 2.421, 11.906], [0.234, 11.77, 6.559], [6.979, 7.737, 8.009], [7.358, 2.676, 8.077], [8.854, 5.658, 9.787], [7.55, 14.226, 11.461], [6.449, 3.337, 4.288], [14.37, 11.77, 10.433], [12.614, 6.064, 10.829], [11.795, 5.534, 7.087], [13.4, 0.623, 0.16]], "Te": [[4.55, 7.27, 10.877], [7.551, 12.725, 8.664], [3.972, 8.169, 0.989], [1.699, 7.487, 12.451], [6.606, 2.906, 1.073], [10.491, 10.78, 4.343], [2.531, 5.314, 13.955], [4.0, 13.022, 10.761], [11.577, 12.605, 7.285], [11.233, 13.803, 11.383], [9.059, 10.308, 1.975], [3.798, 3.181, 5.92], [1.516, 3.706, 10.471], [7.805, 1.698, 5.766], [10.868, 7.938, 8.073], [11.857, 14.139, 5.017], [3.878, 2.782, 1.342], [13.693, 0.395, 12.043], [2.507, 9.535, 8.832], [0.641, 3.518, 13.046], [9.583, 0.021, 8.018], [11.159, 9.231, 0.476], [12.595, 1.985, 6.515]]}}, "structure_relaxed_by_dft": {"cubic_cell_side_angstrom": 14.515, "positions_angstrom": {"As": [[6.32, 12.378, 12.751], [2.387, 4.996, 4.394], [14.198, 7.283, 5.955], [6.732, 8.014, 13.754], [1.818, 0.802, 8.115], [7.898, 14.353, 0.863], [14.272, 10.115, 3.863], [3.519, 13.193, 5.723], [10.034, 2.606, 2.771], [11.043, 4.699, 11.469], [0.565, 13.963, 1.241], [13.713, 4.91, 8.604], [8.104, 5.953, 4.495], [10.019, 6.107, 1.518], [9.556, 4.133, 8.448], [1.588, 11.927, 8.926], [5.861, 8.823, 6.648], [5.486, 5.622, 7.57], [4.778, 12.766, 2.343], [5.651, 0.585, 10.631], [11.529, 9.127, 10.906], [13.425, 4.426, 3.392], [0.054, 7.274, 1.522], [14.477, 11.643, 0.455]], "Se": [[5.603, 9.092, 2.861], [5.92, 6.095, 12.45], [8.182, 9.164, 12.193], [3.851, 14.509, 3.747], [10.985, 2.811, 9.913], [7.036, 12.359, 5.983], [4.697, 10.614, 7.839], [4.791, 9.459, 13.61], [7.056, 3.078, 13.072], [7.701, 6.595, 2.191], [13.162, 5.319, 1.171], [1.09, 3.294, 3.22], [9.897, 3.788, 0.674], [4.011, 5.242, 9.485], [2.34, 1.198, 10.442], [8.246, 10.4, 5.303], [12.832, 9.158, 6.697], [4.148, 0.17, 7.516], [11.546, 10.953, 12.54], [1.132, 13.723, 5.604], [2.383, 13.815, 14.142], [10.113, 0.4, 1.572], [10.299, 10.155, 9.166], [13.916, 9.132, 10.31], [0.874, 6.557, 7.974], [4.159, 5.421, 2.879], [6.637, 10.602, 11.145], [4.51, 10.817, 4.017], [1.604, 3.082, 7.306], [4.131, 7.202, 6.29], [1.419, 8.841, 5.122], [13.002, 8.163, 3.133], [4.326, 0.367, 0.425], [7.109, 13.298, 2.856], [13.796, 8.361, 14.0], [12.336, 11.611, 1.448], [10.287, 5.196, 4.334], [1.381, 10.584, 2.124], [13.586, 0.799, 8.443], [9.149, 12.412, 14.281], [9.927, 7.023, 13.721], [12.468, 2.264, 2.893], [5.047, 2.531, 12.075], [0.257, 11.944, 6.856], [6.861, 7.517, 8.435], [7.401, 2.879, 8.464], [9.248, 5.787, 10.229], [7.587, 14.234, 11.785], [6.717, 3.777, 4.564], [0.051, 11.383, 10.663], [13.085, 5.843, 10.815], [12.046, 5.347, 7.008], [13.42, 0.67, 14.447]], "Te": [[4.411, 7.382, 10.819], [7.44, 12.677, 8.452], [3.986, 8.036, 1.157], [1.803, 7.3, 12.085], [6.731, 3.081, 1.187], [10.153, 10.989, 3.736], [2.565, 5.529, 13.997], [4.2, 12.983, 11.273], [11.302, 12.622, 7.218], [11.212, 13.332, 11.43], [8.71, 10.477, 1.334], [3.78, 3.321, 5.955], [0.628, 3.189, 10.962], [7.994, 2.128, 6.08], [10.945, 7.851, 7.893], [11.745, 14.071, 4.945], [3.999, 2.977, 1.464], [13.648, 14.295, 12.066], [2.561, 9.488, 8.689], [0.897, 3.253, 13.61], [9.53, 14.468, 8.29], [11.386, 9.098, 0.387], [13.27, 1.6, 6.161]]}}, "run_times": ["melt and quench on a learned NEP in LAMMPS, and an anneal on PET-MAD-S 1.6, 6 runs (100 atoms): 816 to 1,873 s each on 4 vCPUs (AMD EPYC).", "r²SCAN+rVV10 relaxation in VASP, 6 runs (100 atoms): 848 to 1,778 s each on 16 vCPUs (AMD EPYC, Intel Xeon).", "a step, with no result, 4 runs: 107 to 150 s each on 16 vCPUs (AMD EPYC).", "r²SCAN+rVV10 elastic constants in VASP, with no result, 2 runs: 979 to 1,595 s each on 16 vCPUs (AMD EPYC, Intel Xeon).", "HSE06 levels in VASP, 4 runs (100 atoms): 183 to 316 s each on 16 vCPUs (AMD EPYC, Intel Xeon).", "r²SCAN optical spectrum in VASP, 4 runs (100 atoms): 618 to 1,442 s each on 16 vCPUs (AMD EPYC).", "r²SCAN+rVV10 elastic constants in VASP, 4 runs (100 atoms): 631 to 2,516 s each on 16 vCPUs (AMD EPYC, Intel Xeon)."]}